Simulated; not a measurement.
{"film": "amorphous Ga–Zn oxide (Ga:Zn = 1:1)", "defect": "an oxygen vacancy", "series": "Oxygen vacancies in amorphous Ga–Zn oxide (Ga:Zn = 1:1), from site to site", "method": "Plane-wave PAW DFT in our DFT code, at the one k-point (¼, ¼, ¼) and at the film's own fixed lattice. r²SCAN found the structures, with the middle of a smooth cutoff at 330 eV in the searches and then at 540 eV. HSE06, DD-PBE0 and HISS are single points at those structures, at 510 eV. DD-PBE0 has 1/ε∞ = 0.306 of exact exchange, by the film's calculated ε∞, and HISS is a double range-separated hybrid. An even number of electrons was relaxed without spin, and then tested for a lower magnetic state in r²SCAN, but in the hybrids only at saddles with a narrow gap. \"HSE06, relaxed\" is no single point, but has each structure converged again in HSE06. At each charge DFT relaxed starting structures about the site, and for a full shell that stayed there a learned potential proposed more. The lowest form at the site was taken, which needn't be the lowest in the cell. Where hops were searched, it then settled, step by step, into any lower minimum that it reaches with its electrons kept, either over less than 0.2 eV or, if that minimum is no hop away, by a way no higher than its lowest hop. Values are for the settled form unless they say otherwise. A vacancy lies at that O site of the perfect film which is left over when all O are matched to those by the least movement, so it can move while trapped electrons stay on some of the same metals. An ionised one often settles at another site, and its main level then includes that move. Annealing, which wasn't done, would let an ionised one find lower sites and the glass close up further about it, and so raise its levels. A formation energy has the Fermi level at the conduction edge, counts O from ½O₂ and H from ½H₂ at rest, and has Kumagai and Oba's correction for a charge's images. A level (q/q′) is the Fermi level at which those charges tie. Levels are counted from the same method's conduction edge in the perfect cell, with its atoms at rest, so a negative one is in the gap and a positive one in the band. That edge is at Γ, from a 2×2×2 mesh. Electrons that spread over more than a quarter of the atoms are the band's, and give no value. Atoms' shares and charges, lengths and harmonic wavenumbers are r²SCAN's. A free energy adds the ideal gas and three modes for each atom that comes or goes, and no other change in the film's vibrations or edges. To see whether the glass itself had relaxed, each full shell's form was undone, with any missing O put back in the best of up to 25 holes. A form one hop away wasn't, and may include such a gain. It's the end of one of the lowest few hops, and others may end lower. In, Ga and Zn count as bonded to O within 2.65, 2.35 and 2.5 Å, and to H within 2.45, 2.2 and 2.25. A bond to O is broken or made if it passes that by 0.15 Å on both sides. Coordinates are in Å from the O, the vacant site, the H or the middle of two H.", "film's_making": "The film is modelled by 8 cubic, periodic and stoichiometric cells of 162 atoms, with no surface and no hydrogen of their own. A learned potential cooled each from a melt, at 10 K/ps from 1,900 to 700 K, at no pressure. r²SCAN relaxed the cells to zero pressure, though a cube keeps a shear stress of about 1 GPa, and aged them: it put a vacancy (neutral, and +2) or a proton at each O, or a hydride beside each metal atom, relaxed, undid that and relaxed again, and kept any form that was over 0.04 eV lower with no O–O or metal–metal bond. A wider search can still find lower ones. A sputtered or ALD film isn't made so, and its structure may differ.", "known_errors": "At 34 sites r²SCAN's search was repeated with twice the effort and another seed. Of their 60 forms, 49 kept their energy within 0.05 eV. Seven came out lower, by up to 0.4 eV (about 30% of r²SCAN's gap), and four higher, by up to 0.75. Forms in five compositions were relaxed again in cells eight times as large, in r²SCAN at the lower cutoff and with no new search. Some bare vacancies then gave their electrons to the band, and fell by 0.4 to 1.5 eV (30% of r²SCAN's gap or more), so the small cell can hold forms that a film wouldn't. They were all three neutral ones whose filled level lay within 0.3 eV of the conduction edge, three of 13 from there to 0.7, and seven of nine at +1 within 0.6, but none of 13 deeper forms. With electrons kept at the defect, 39 levels moved by 0.05 eV (root mean square; 4% of that gap), and 81 formation energies by 0.06, but 20 others, in which more than five atoms move over 0.5 Å, by 0.18 (15%). At the same structures, 16 r²SCAN levels differed in VASP by 0.04 eV, and 40 formation energies by 0.07 (root mean squares; 3 and 5% of the gap). From each method's conduction edge, 29 levels lay on average 0.57 eV higher in r²SCAN than in the RPA with G₀W₀'s edge, and 0.40 higher in HSE06 (19 and 14% of G₀W₀'s gap). DD-PBE0's and HISS's differed from the RPA's by 2 and 5% of it (root mean squares), though their gaps are 17% wider. Where the ionised vacancy barely stays at its site, how far it settles depends on the search. ", "lab_check": "We found no measured thermodynamic level or formation energy of this defect in an amorphous film, so those and their trends with composition are unchecked. In crystalline ZnO, each method makes the vacancy deep, with no stable +1 charge, as is observed. Its filled level's depth there was 32% (1.0 eV) less than its absorption peak's energy in HSE06, which misses our bar of 0.8 eV, and 9 to 11% less in DD-PBE0 and HISS. With no bar set, 53 neutral vacancies' filled levels in amorphous InGaZnO₄ were compared with the mean optical depths of states in two sorts of transistor, which were put down to vacancies only by comparison with DFT. On average HSE06's were 17 and 31% too shallow, DD-PBE0's 36 and 13% too deep, and HISS's within 15%. HSE06's gap of amorphous InGaZnO₄ is 21% under measured ones, and DD-PBE0's and HISS's are 8 to 9% over.", "cell": {"atoms": "Ga36 Zn36 O90", "side_Å": 12.53, "film's_density_g/cm³": 5.17}, "site": "cell 2, site 98 (GaZn3), an O that was chosen at random, apart from its cell's others, but its defect then led to a lower form of the cell, in which it needn't be a typical one", "that_O_in_the_perfect_film": {"its_metals_(and_how_many_O_each_has)": "Ga at 1.87 Å (4 O), Zn at 2.02 Å (4 O), Zn at 2.06 Å (4 O), Zn at 2.11 Å (4 O)", "Bader_charge_e": -1.3, "electron's_potential_energy_over_the_mean_at_O_eV": -0.04, "atoms_within_3.5_Å_xyz": "O 0.00 0.00 0.00; Ga -0.91 -1.39 0.86; Zn 0.83 1.81 0.37; Zn -1.11 -0.37 -1.70; Zn 1.76 -0.70 -0.92; O -1.86 -1.90 -0.65; O 2.21 1.34 -1.12; O 2.85 -0.81 0.69; O -2.44 -0.71 1.76; O 0.03 -2.62 1.81; O -2.48 2.13 0.16; O 0.07 -0.53 -3.26; O 1.45 -2.50 -1.61; O -0.25 2.36 -2.39; O 2.39 1.94 1.66"}, "cell's_gap_eV": {"r²SCAN": 1.78, "HSE06": 2.99, "DD-PBE0": 4.26, "HISS": 3.95, "HSE06, relaxed": 3.04}, "calculated_static_permittivity_in_the_correction": 10.8, "charges": [{"charge": "+2", "starting_structures": "27, of which 4 went to another place or bonding", "film's_change": {"furthest_move": "Ga by 1.60 Å", "move_over_0.5_Å": "1 Ga, 3 O and 3 Zn", "bonds_broken": "1 Ga–O and 2 Zn–O", "bonds_made": "1 Ga–O and 3 Zn–O"}, "atoms_within_3.5_Å_xyz": "Ga -0.12 -2.48 0.01; Zn 2.15 -0.49 -1.41; O -1.70 -1.92 -0.65; Zn 1.16 2.37 0.29; Zn -1.26 -0.84 -2.33; O 2.62 -0.82 0.48; O 2.19 1.51 -1.11; O 0.63 -0.74 -2.73; O -2.56 -0.60 1.86; O 0.20 -2.79 1.72; O -2.50 2.16 0.17; O -0.28 2.45 -2.41; O 1.07 -3.05 -1.24", "formation_energy_eV": {"r²SCAN": 4.64, "HSE06": 5.05, "DD-PBE0": 6.15, "HISS": 6.07, "HSE06, relaxed": 5.08}, "of_which_the_images'_correction_in_r²SCAN_eV": 0.51, "a_lower_form_one_hop_away": {"hop": "the vacancy moves", "barrier_in_r²SCAN_eV": 0.86, "formation_energy_eV": {"r²SCAN": 3.96, "HSE06": 4.27, "DD-PBE0": 5.35, "HISS": 5.21, "HSE06, relaxed": 4.32}}}, {"charge": "+1", "starting_structures": "6, of which 1 gave electrons to the conduction band", "trapped_electrons": {"of_the_highest_filled_level": "Ga with 3 O has 44% (and gains 0.59 e)"}, "film's_change": {"furthest_move": "Zn by 1.02 Å", "move_over_0.5_Å": "3 Zn and 1 O", "bonds_broken": "2 Zn–O", "bonds_made": "4 Zn–O"}, "trapped_electrons'_Kohn–Sham_level_eV": {"r²SCAN": -1.14, "HSE06": -1.8, "DD-PBE0": -2.93, "HISS": -2.44, "HSE06, relaxed": -1.79}, "formation_energy_eV": {"r²SCAN": 4.43, "HSE06": 4.6, "DD-PBE0": 5.19, "HISS": 5.3, "HSE06, relaxed": 4.62}, "of_which_the_images'_correction_in_r²SCAN_eV": 0.14}, {"charge": "0", "starting_structures": "35", "trapped_electrons": {"of_the_highest_filled_level": "Ga with 3 O has 33% (and gains 0.97 e), Zn with 4 O has 11% (and gains 0.16 e)", "closest_of_those_metals": "Ga–Zn at 2.72 Å, against 3.28 in the perfect film"}, "film's_change": {"furthest_move": "Zn by 1.15 Å", "move_over_0.5_Å": "2 Zn and 1 O", "bonds_broken": "3 Zn–O", "bonds_made": "3 Zn–O"}, "atoms_within_3.5_Å_xyz": "Ga -0.77 -1.22 0.72; Zn 1.39 -0.80 -0.87; Zn 1.07 2.23 0.35; Zn -1.32 -0.92 -2.21; O 2.13 1.42 -1.05; O -1.98 -1.92 -0.62; O 0.47 -0.62 -2.79; O 2.74 -0.78 0.60; O -2.43 -0.70 1.74; O -2.47 2.11 0.14; O -0.25 -2.83 1.82; O 1.40 -2.75 -1.43; O -0.28 2.45 -2.37", "trapped_electrons'_Kohn–Sham_level_eV": {"r²SCAN": -0.9, "HSE06": -1.57, "DD-PBE0": -2.65, "HISS": -2.08, "HSE06, relaxed": -1.61}, "formation_energy_eV": {"r²SCAN": 4.07, "HSE06": 3.91, "DD-PBE0": 4.0, "HISS": 4.31, "HSE06, relaxed": 3.91}}], "level_(+2/0)_from_the_conduction_edge_eV": {"r²SCAN": -0.28, "HSE06": -0.57, "DD-PBE0": -1.07, "HISS": -0.88, "HSE06, relaxed": -0.59}, "that_level_with_the_lower_forms_one_hop_away_eV": {"r²SCAN": 0.06, "HSE06": -0.18, "DD-PBE0": -0.67, "HISS": -0.45, "HSE06, relaxed": -0.21}, "stable_charge_at_the_conduction_edge,_before_any_hop": {"r²SCAN": "0", "HSE06": "0", "DD-PBE0": "0", "HISS": "0", "HSE06, relaxed": "0"}, "those_methods_agree_on_it": true, "levels_with_every_charge_at_the_chosen_site_eV": {"(+2/+1)": {"r²SCAN": -0.21, "HSE06": -0.45, "DD-PBE0": -0.96, "HISS": -0.77, "HSE06, relaxed": -0.46}, "(+1/0)": {"r²SCAN": -0.35, "HSE06": -0.69, "DD-PBE0": -1.18, "HISS": -0.99, "HSE06, relaxed": -0.71}}, "correlation_energy_U_there,_the_second_electron's_level_less_the_first's_eV": {"r²SCAN": -0.14, "HSE06": -0.24, "DD-PBE0": -0.22, "HISS": -0.22, "HSE06, relaxed": -0.25}, "notes": ["Adding this defect and undoing it lowered the cell by 0.42 eV in r²SCAN, so the search began again from the lower cell, in which the chosen O may have moved, and all values are counted from that.", "At charge +2, the film doesn't go back once the defect is undone, but in r²SCAN stays 0.40 eV over where it began.", "In r²SCAN, the other charge is the stable one after that hop."], "note_on_the_runs": "A run of rough relaxations has up to four, with the time of all and the steps of the longest.", "run_times": ["rough r²SCAN relaxations of a search, in our DFT code, 79 runs (161 to 162 atoms): 65 to 1,845 s each on 4 vCPUs (AMD EPYC, Intel Xeon).", "relaxations with a learned potential, and not DFT, 4 runs (161 atoms): 4 to 6 s each on one shared H100.", "r²SCAN relaxation and single point, in our DFT code, 6 runs (161 to 162 atoms): 134 to 323 s each on 8 vCPUs (AMD EPYC, Intel Xeon).", "single points in HSE06, DD-PBE0, HISS, with the search for lower states, in our DFT code, 4 runs (161 to 162 atoms): 38 to 102 s each on one H100.", "HSE06 relaxation and single point, in our DFT code, 4 runs (161 to 162 atoms): 25 to 51 s each on one H100.", "the molecule O₂ in each method, in our DFT code (2 atoms): 79 s on one H200.", "r²SCAN force constants by finite differences, in our DFT code (162 atoms): 157 s on 8 vCPUs (AMD EPYC).", "single points in r²SCAN, HSE06, DD-PBE0, HISS, with the search for lower states, in our DFT code (162 atoms): 134 s on one H100.", "single points in HSE06, with the search for lower states, in our DFT code (162 atoms): 38 s on one H100."]}